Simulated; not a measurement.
{"formula": "Sn4GeSe5", "space_group": "I4", "property": "Seebeck coefficient against doping and temperature", "of": {"carriers": "holes"}, "method": {"name": "Boltzmann equation at a constant relaxation time, on HSE06's bands with spin–orbit coupling, as our own script fitted them to its levels and r²SCAN's", "program": "The DFT code and BoltzTraP2 26.3.1", "known_error": "In our tests on 16 doped crystals with gaps under 1 eV in r²SCAN, it missed 66 measured coefficients by 20 μV/K in the median, and nine in ten by under 70."}, "notes": ["BoltzTraP2 interpolated the bands from 663 k-points that symmetry leaves distinct, and misses further points near the edges by about 5 meV.", "Each mass is that of one parabolic band with as many holes and the same conductivity or Seebeck coefficient. Those are of the holes alone, and count the undoped crystal's own among them.", "The values without an axis are for grains of all orientations side by side.", "While one sign of carrier conducts, the coefficient depends on how the relaxation time changes with energy, and not on its length. The second set of values has scattering in proportion to the density of states, which in doped crystals missed measurements by more, nearly always falling short, and sometimes had the wrong sign.", "Doping only moves the Fermi level in the static crystal's bands, which is crude at 10²¹ per cm³. Phonon drag and polarons are left out, and whether the crystal can be so doped or so heated isn't calculated.", "The remaining notes are on the crystal's structure and ground state.", "With spin–orbit coupling a gap in r²SCAN+rVV10 is usually too narrow, so it needn't be nearer the real one than the gap without."], "caution": "Some of these results are doubtful; see the notes after them.", "structure": {"cell": {"a": 9.36, "c": 5.984}, "sites": [["Sn", "8c", 0.1005, 0.3005, 0], ["Ge", "2a", 0, 0, 0.4804], ["Se", "2a", 0, 0, 0.0498], ["Se", "8c", 0.099, 0.2902, 0.525]], "relaxed_in": "r²SCAN+rVV10", "starting_structure": "a calculated one from the Alexandria database"}, "values": {"net_doping_per_cm3": [1e+18, 1e+19, 1e+20, 1e+21], "seebeck_coefficient_microvolt_per_K": {"300 K": [418, 226, 86, 39], "600 K": [100, 311, 172, 72], "900 K": [15, 154, 229, 100]}, "seebeck_coefficient_with_scattering_by_density_of_states_microvolt_per_K": {"300 K": [373, 184, 30, 18], "600 K": [87, 238, 83, 26], "900 K": [-13, 88, 127, 38]}, "seebeck_coefficient_by_axis_microvolt_per_K": {"a": {"300 K": [422, 229, 86, 38], "600 K": [120, 314, 172, 71], "900 K": [37, 172, 230, 98]}, "c": {"300 K": [405, 216, 87, 40], "600 K": [41, 300, 169, 76], "900 K": [-47, 102, 226, 107]}}, "conductivity_over_relaxation_time_1e18_per_ohm_m_s": {"300 K": [0.16, 1.6, 14, 110], "600 K": [0.47, 1.5, 13, 100], "900 K": [2.4, 2.7, 12, 99]}, "conductivity_over_relaxation_time_by_axis_1e18_per_ohm_m_s": {"a": {"300 K": [0.19, 1.8, 16, 130], "600 K": [0.53, 1.7, 15, 120], "900 K": [2.7, 3.0, 14, 120]}, "c": {"300 K": [0.12, 1.2, 9.2, 71], "600 K": [0.36, 1.0, 8.8, 68], "900 K": [1.9, 2.0, 8.2, 66]}}, "undoped_seebeck_coefficient_microvolt_per_K": {"300 K": -77, "600 K": -30, "900 K": -3}, "undoped_seebeck_coefficient_with_scattering_by_density_of_states_microvolt_per_K": {"300 K": 13, "600 K": -21, "900 K": -26}, "undoped_seebeck_coefficient_by_axis_microvolt_per_K": {"a": {"300 K": -56, "600 K": -9, "900 K": 19}, "c": {"300 K": -137, "600 K": -90, "900 K": -64}}, "undoped_conductivity_over_relaxation_time_1e18_per_ohm_m_s": {"300 K": 0.0071, "600 K": 0.46, "900 K": 2.4}, "undoped_conductivity_over_relaxation_time_by_axis_1e18_per_ohm_m_s": {"a": {"300 K": 0.0077, "600 K": 0.51, "900 K": 2.7}, "c": {"300 K": 0.0057, "600 K": 0.36, "900 K": 1.9}}, "undoped_carriers_of_each_sign_per_cm3": {"300 K": 1.9e+16, "600 K": 1.5e+18, "900 K": 9e+18}, "fermi_level_below_the_valence_band_top_eV": {"300 K": [-0.06, 0.0, 0.12, 0.37], "600 K": [-0.15, -0.06, 0.09, 0.36], "900 K": [-0.16, -0.12, 0.04, 0.34]}, "conductivity_mass_in_electron_masses": {"300 K": [0.17, 0.18, 0.21, 0.26], "600 K": [0.2, 0.2, 0.22, 0.27], "900 K": [0.22, 0.22, 0.23, 0.29]}, "seebeck_mass_in_electron_masses": {"300 K": [0.56, 0.55, 0.65, 1.3], "600 K": [0.66, 0.67, 0.8, 1.2], "900 K": [0.84, 0.85, 0.94, 1.2]}, "highest_power_factor_over_relaxation_time_1e10_W_per_m_K2_s": {"300 K": 20, "600 K": 61, "900 K": 100}, "doping_at_that_power_factor_per_cm3": {"300 K": 6e+20, "600 K": 6e+20, "900 K": 6e+20}, "seebeck_coefficient_at_that_power_factor_microvolt_per_K": {"300 K": 53, "600 K": 96, "900 K": 125}, "with_a_coefficient_of_at_least_100_microvolt_per_K": {"highest_power_factor_over_relaxation_time_1e10_W_per_m_K2_s": {"300 K": 9.4, "600 K": 60}, "doping_at_that_power_factor_per_cm3": {"300 K": 7e+19, "600 K": 5e+20}, "seebeck_coefficient_at_that_power_factor_microvolt_per_K": {"300 K": 100, "600 K": 101}}, "gap_of_these_bands_eV": 0.34}, "ground_state": {"method": "r²SCAN+rVV10", "program": "dft", "energy_above_hull_meV_per_atom": 54, "magnetic_order": "none"}, "notes_on_the_results": {"notes": ["The bands are r²SCAN's, corrected by a fit to HSE06's own levels at 36 k-points. Near the edges the fit misses a point that is left out of it by about 3 meV, on average.", "The bands have a gap of 0.34 eV, against a gap of 0.28 eV in r²SCAN with spin–orbit coupling. HSE06 was made self-consistent on a thin k-mesh, which can widen a narrow gap by about 0.05 eV.", "Within 0.3 eV of their top, the valence bands have maxima at a point near k = (0.47, 0.01, 0.43) (8 valleys, in one spin–orbit branch). Here k is in the reciprocal axes of the conventional cell. Valleys with a barrier of under 15 meV between them count as one. Where the coupling parts the spins, a valley that is named for a point may lie beside it.", "The undoped crystal's own electrons and holes change the coefficient by 10 μV/K or more up to 10¹⁹ per cm³ at 600 K and up to 10¹⁹ at 900 K, and the second set's often at heavier doping and lower temperature too. Those values hang on the gap, and on giving electrons and holes the same relaxation time.", "The undoped values hang on the gap, and the coefficient above all on the assumption that electrons and holes have the same relaxation time. At 300 K the two sets disagree even in its sign, so the bands alone don't settle it. At 300 K they hold only for a perfect crystal, since a real one's defects can outnumber so few carriers.", "The highest power factor is sought among the dopings of 10¹⁷ to 10²¹ per cm³ that give the coefficient the carriers' own sign, and leave the Fermi level within 0.5 eV of the gap. At 300 and 600 K its coefficient is under 100 μV/K in size, so the carriers' own conduction of heat would leave a poor thermoelectric.", "The remaining notes are on the crystal's structure and ground state.", "In r²SCAN+rVV10, a gap as narrow as this crystal's is often half the real one, or less."]}, "run_times": {"this_property": ["r²SCAN single point, 2 runs (10 atoms): 9 s (32 k-points) and 19 s (160 k-points) on 4 vCPUs (AMD EPYC).", "r²SCAN single point with band energies, 3 runs (10 atoms, 96 k-points): from 12 s (bands at 119 k-points) to 15 s (bands at 92 k-points) on 16 vCPUs (AMD EPYC), summing to 41 s.", "r²SCAN single point with band energies, 2 runs (10 atoms, 96 k-points): 14 s (bands at 17 k-points) and 17 s (bands at 44 k-points) on 4 vCPUs (AMD EPYC).", "r²SCAN+SOC single point with band energies, 12 runs (10 atoms, 81 k-points): from 14 s (bands at 6 k-points) to 95 s (bands at 90 k-points) on 16 vCPUs (Intel Xeon), summing to 11 min.", "Gaussian-process model of a hybrid's correction to the bands, 3 runs: 3 to 4 s each on 4 vCPUs (Intel Xeon), summing to 11 s.", "HSE06+SOC single point with band energies, 4 runs (10 atoms, 3×3×3 k-mesh, light settings): from 99 s (bands at 6 k-points) to 2.2 min (bands at 9 k-points) on 32 vCPUs (Intel Xeon), summing to 7.8 min.", "BoltzTraP2, band interpolation and Boltzmann transport (10 atoms, 16 bands, 663 irreducible k-points): 15 s on 4 vCPUs (Intel Xeon).", "BoltzTraP2, band interpolation and search for valleys (10 atoms, 16 bands, 663 irreducible k-points): 11 s on 4 vCPUs (Intel Xeon).", "Together these used 7.5 vCPU-hours."]}}